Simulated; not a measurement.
{"formula": "WTe2", "space_group": "P6_3/mmc", "property": "point defect", "of": {"defect": "Ta on W's site"}, "method": {"name": "HSE06 supercell at one k-point, with the atoms held where r²SCAN+rVV10 left them after a search in PBEsol, and corrected for its size", "program": "VASP 6.6.1, with our DFT code for the band gap and the permittivities, our DFT code for the step to the valence-band top, and pydefect 0.10.1 for the correction", "known_error": "Only two deep acceptors' levels were checked, which were 0.06 and 0.13 eV deeper than measured. Any check of this hybrid's levels against measurement, here or in the notes, used r²SCAN's step from the supercell's highest filled level to the valence-band top. None was repeated with the hybrid's own step, which is used here. That step is calculated in our DFT code, and is taken to be the same in VASP."}, "notes": ["Charges from +1 to −1 were calculated, in a supercell of 54 atoms whose images lie 10.6 Å apart. There, at one mean-value k-point, away from Γ, VASP relaxed eleven defect structures with PBEsol, and then, with r²SCAN+rVV10, the best at each charge that the defect held. A relaxation stops, often at its first step in the second functional, once it is predicted to gain under 4 meV more in the first or 8 meV in the second, and that gain is counted. One that runs out of steps may have up to 50 meV left. The size correction (after Kumagai and Oba) uses a static permittivity of 8.3 to 18.5 by axis.", "Where Ta has a partly filled d or f shell, its levels are less sure, since its structures and spins come from semilocal functionals, and a hybrid too can misplace such a shell.", "Each charge's spin was chosen at a k-point that splits degenerate levels, and in PBEsol unless another came close there, so a higher one may be the true one. Only the nearest neighbours are listed, so longer bonds may be left out.", "Spin–orbit coupling is left out, though it is strong in the 5d shell of Ta, so any level or spin that involves that shell is less sure.", "The remaining notes are on the crystal's structure and ground state.", "A real form can lie above another if it is made at high pressure or temperature. DFT can also misrank two forms, as r²SCAN puts rutile above anatase, and hcp Co above bcc.", "Without spin–orbit coupling, a narrow gap in r²SCAN+rVV10 of a compound of Sb, Te, Hg or Tl can be too wide as well as too narrow.", "With spin–orbit coupling a gap in r²SCAN+rVV10 is usually too narrow, so it needn't be nearer the real one than the gap without."], "caution": "Some of these results are doubtful; see the notes after them.", "structure": {"cell": {"a": 3.539, "c": 14.212}, "sites": [["W", "2c", "1/3", "2/3", 0.25], ["Te", "4f", "1/3", "2/3", 0.6234]], "relaxed_in": "r²SCAN+rVV10", "starting_structure": "a calculated one from the Materials Project"}, "values": {"host_band_gap_eV": 1.24, "stable_charges": [0, -1], "transition_levels": [{"charges": "0/-1", "above_valence_band_eV": null, "below_conduction_band_eV": null}]}, "ground_state": {"method": "r²SCAN+rVV10", "program": "our DFT code", "energy_above_hull_meV_per_atom": 30, "magnetic_order": "none"}, "notes_on_the_results": {"notes": ["VASP then ran HSE06 on three of the defect's structures and on the perfect cell, with the atoms held. Those are the states that were stable in r²SCAN or might become so, with any other spin that lay lowest in PBEsol but that neither of the two could hold, and the hybrid hasn't tested any other charge. The valence-band top is the perfect cell's highest level, moved by HSE06's own step from its k-point to the true top, and the gap of 1.2 eV is HSE06's by our DFT code. These values leave out spin–orbit coupling, which narrows the ground state's gap by 0.19 eV. The step from the perfect cell's highest filled level to the valence-band top is 0.22 eV, by two HSE06 runs in our DFT code on r²SCAN+rVV10's structures: the perfect supercell at its one k-point, and the crystal's own cell on a k-mesh. Having only one k-point shifts that level, usually downwards through the exact exchange, and counting the step from it cancels that error.", "A carrier is widely spread in the hybrid. In so small a cell its exchange with itself and the size correction then make its level too deep, so that isn't settled. In our tests such acceptors came out 0.15 to 0.35 eV deeper than measured.", "As the Fermi level rises through the gap, the defect's charge goes from 0 to −1. (0/−1) isn't settled, and came out 0.20 eV above the valence-band top and 1.04 eV below the conduction-band bottom. No positive state was found to be stable in the gap (though the crossing (+1/0) lies only 0.10 eV inside the valence band).", "Counting from the valence-band top, the study from r²SCAN+rVV10's energies, in the same gap, has (0/−1) at 0.08 eV.", "At a charge of 0, with one unpaired electron, it has 6 Te at 2.76 Å, where W had 6 Te at 2.72 Å. At a charge of −1, it has 6 Te at 2.76 Å, where W had 6 Te at 2.72 Å.", "At a charge of 0 a carrier has a wide orbital, which in so small a cell gains up to 0.09 eV too much by exchange with itself, so it may be bound that much less.", "The remaining notes are on the crystal's structure and ground state.", "The crystal lies 30 meV per atom above another structure of this formula, one from the Materials Project in space group Pmn2_1."]}, "run_times": {"this_property": ["Our DFT code, r²SCAN single point, 2 runs (6 atoms): 4 s (98 k-points) and 4 s (363 k-points) on 4 vCPUs (AMD EPYC 9R45).", "Our DFT code, r²SCAN single point with band energies, 4 runs (6 atoms): from 4 s (98 k-points, bands at 24 k-points) to 9 s (128 k-points, bands at 4 k-points) on 4 vCPUs, summing to 25 s.", "Our DFT code, HSE06 single point with band energies (6 atoms, 128 k-points, bands at 2 k-points): 77 s on 16 vCPUs (Intel Xeon).", "Our DFT code, r²SCAN DFPT Γ-point phonons, permittivity and Born charges with their ground state (6 atoms, 243 k-points, further k-points of its own for the field's response): 71 s on 4 vCPUs (AMD EPYC 9R45).", "pydefect, finite-size charge corrections, 14 runs: 2 to 4 s each on 4 vCPUs (Intel Xeon), summing to 39 s.", "Our DFT code, HSE06 single point of the perfect supercell for the step to the valence-band top (54 atoms, 1 k-point): 17 s on 16 vCPUs (Intel Xeon).", "Our DFT code, HSE06 single point with band edges for the step to the valence-band top (6 atoms, 128 k-points): 6 s on 16 vCPUs (Intel Xeon).", "Its runs, timed or not, include those on the perfect crystal, and the semilocal search for the defect's structures."]}}